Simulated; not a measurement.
{"formula": "PbNiIO6", "space_group": "P312", "property": "refractive index and optical absorption", "method": {"name": "r²SCAN by independent particles, moved to HSE06's gap, without excitons, local fields, phonons or spin–orbit coupling", "program": "dft", "known_error": "We have no test on magnets, and in our tests on 54 other crystals with direct gaps over 1.2 eV, it missed the refractive index measured below the gap by 3% on average."}, "notes": ["HSE06 can hold up moments and open a false gap in a compound that is really a metal, as many with one d electron or a mixed valence are.", "The onsets share the error of HSE06's gap. In our tests on 44 magnetic insulators of 3d metals, HSE06 missed the measured gap, mostly an edge of absorption, by 0.7 eV on average, and was usually too wide.", "The remaining notes are on the crystal's structure and ground state.", "r²SCAN can choose the wrong magnetic order, or give one to a crystal that really has none."], "caution": "Some of these results are doubtful; see the notes after them.", "values": {"refractive_index_at_long_wavelengths": 2.33, "electronic_permittivity": 5.45, "refractive_index_at_589_nm": 2.61, "refractive_index_at_589_nm_by_polarisation": {"across c": 2.67, "along c": 2.48}, "birefringence_at_long_wavelengths": 0.198, "birefringence_at_589_nm": 0.79, "abbe_number": null, "onset_of_direct_absorption_at_1_per_μm_eV": 1.74, "onset_above_band_gap_eV": 0.03, "onset_of_direct_absorption_at_10_per_μm_eV": 1.97, "direct_absorption_at_589_nm_per_μm": 16, "efficiency_of_an_ideal_solar_cell_0.5_μm_thick_by_direct_absorption_percent": 25.5}, "structure": {"cell": {"a": 5.096, "c": 5.434}, "sites": [["Pb", "1a", 0, 0, 0], ["Ni", "1d", "1/3", "2/3", 0.5], ["I", "1f", "2/3", "1/3", 0.5], ["O", "6l", 0.3814, 0.0087, 0.6968]], "relaxed_in": "r²SCAN", "starting_structure": "a calculated one from the Alexandria database"}, "ground_state": {"method": "r²SCAN", "program": "dft", "energy_above_hull_meV_per_atom": 0, "magnetic_order": "ferromagnetic"}, "notes_on_the_results": {"notes": ["Every transition is moved up by 1.16 eV, which makes the least direct gap 1.74 eV, as in HSE06. The band gap in HSE06 is 1.70 eV, and without phonons nothing is absorbed between the two.", "The transition across r²SCAN's least direct gap, at M, is weak: its Kane energy 2|p|²/m is 0.25 eV, as a mean over polarisations (0.25 across c and 0.26 along c). No transition at that point up to 3.0 eV higher has a mean Kane energy of 1 eV.", "Some polarisation reaches 1 per μm at 1.74 eV, and at 1.82 eV all of them do, a spread of 0.09 eV.", "Up to 9 eV, the mean ε₂, smoothed by 0.1 eV, has 6 peaks, of which the lowest in energy and the most prominent are 3.5 at 2.1 eV, 3.0 at 2.9 eV, 4.5 at 4.9 eV and 4.6 at 7.0 eV.", "Light of 589 nm lies above the direct gap, so the index there is the real part of a complex one, which we haven't tested and which can change fast with the wavelength. The mean index doesn't rise from 656 nm to 486, where it is 2.79 and 2.37, so it has no Abbe number.", "Sunlight (AM1.5G) offers 22.4 mA/cm² above the band gap of 1.70 eV, of which a film 500 nm thick on a mirror, with no reflection at its front, absorbs 19.8. With only the radiative loss of a perfect absorber with that gap, a film's efficiency would be 25.5%. That is as uncertain as the absorption near the edge.", "The shift exceeds the gap that it corrects, so the strength of the absorption near the edge is uncertain. Where that absorption is strong, the index is uncertain too, even at long wavelengths. In a magnet one shift for all transitions is crude, and those within an ion's own shell, which colour many such crystals, are missing. Its magnetic order, with its orbitals, has less symmetry than the given structure, and so adds to any difference between polarisations. Domains, or warmth, would average that part out. If p, d or f levels of Pb and I form a band edge, spin–orbit coupling mixes them, which can brighten a weak or forbidden transition, though not one that parity forbids, and can shrink the spread between polarisations.", "The order of its spins splits polarisations that the given structure makes alike, so the spread of the onsets is unsure, and the birefringence may owe something to that order.", "The remaining notes are on the crystal's structure and ground state.", "A distortion to a lower symmetry strains the crystal by up to 2.2% and shifts atoms by up to 0.08 Å, which is averaged out in the structure that is given.", "Without a U, the gap in r²SCAN of a compound with moments on an open d shell can be several times too narrow."]}, "run_times": {"this_property": ["HSE06 single point with band energies (9 atoms, 63 k-points, bands at 8 k-points, spin-polarised): 69 s on 16 vCPUs (Intel Xeon).", "r²SCAN single point with independent-particle optics (9 atoms, 300 k-points, 150-point k-mesh for the optics, 76 bands, k·p interpolation between the k-points, spin-polarised): 42 s on 16 vCPUs (Intel Xeon).", "r²SCAN single point with independent-particle optics (9 atoms, 300 k-points, 1 k-point for the optics, 18 empty bands, spin-polarised): 87 s on 16 vCPUs (Intel Xeon).", "Together these used 53 vCPU-minutes."]}}